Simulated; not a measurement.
{"formula": "C16H13ClO2S", "space_group": "P-1", "property": "point defect", "of": {"defect": "F on O's site", "site": ["O", "2i", 0.3088, 0.6839, 0.301]}, "method": {"name": "r²SCAN+rVV10 supercell at one k-point, searched from several starting structures in PBEsol, corrected for its size, and set against HSE06's band edges", "program": "VASP 6.6.1, with our DFT code for the band edges and the permittivity, and pydefect 0.10.1 for the correction"}, "notes": ["Charges from +1 to −1 were calculated, in a supercell of 132 atoms whose images lie 9.2 Å apart. There, at one mean-value k-point, away from Γ, VASP relaxed twelve defect structures with PBEsol, and then, with r²SCAN+rVV10, the best at each charge that the defect held. A relaxation stops, often at its first step in the second functional, once it is predicted to gain under 4 meV more in the first or 8 meV in the second, and that gain is counted. One that runs out of steps may have up to 50 meV left. The size correction (after Kumagai and Oba) uses a static permittivity of 2.6 to 4.7 by axis. Of two sites it is on the one that is lowest at a charge of +1, by 2.21 eV in PBEsol. Its other charges were started only there, and on another site its levels may differ.", "The remaining notes are on the crystal's structure and ground state.", "In a crystal of molecules, the gap in r²SCAN+rVV10 was typically 35 to 45% narrower than by G₀W₀ in our tests."], "caution": "Some of these results are doubtful; see the notes after them.", "values": {"host_band_gap_eV": 3.48, "stable_charges": [1, 0, -1], "transition_levels": [{"charges": "+1/0", "above_valence_band_eV": 0.72, "below_conduction_band_eV": 2.76}, {"charges": "0/-1", "above_valence_band_eV": 1.68, "below_conduction_band_eV": 1.8}], "formation_energy_with_fermi_level_at_valence_band_top_eV": {"+1": -0.09, "0": 0.63, "-1": 2.3}, "formation_energy_with_fermi_level_in_mid_gap_eV": 0.56, "growth_for_these_energies": {"chemical_potentials_from_elements_at_0_K_eV": {"F": -3.22, "O": -2.63}, "in_equilibrium_with": ["the phases into which the crystal would decompose, in its place", "elemental C", "solid CH₄ from the Materials Project", "solid (H₃O)Cl from the Materials Project", "solid (H₃O)Cl·2H₂O from the Materials Project", "solid (H₃O)F from the Materials Project"]}, "unpaired_electrons": {"+1": 0, "0": 1, "-1": 0}, "capture_of_a_carrier": {"charge_before": 0, "captures": "electron", "zero_phonon_line_eV": 1.8, "relaxation_energy_eV": 1.35, "mean_phonon_energy_meV": 47, "huang_rhys_factor": null, "classical_barrier_to_nonradiative_capture_eV": 0.04, "emission_peak_if_radiative_eV": null, "emission_width_at_300_K_eV": null}}, "structure": {"cell": {"a": 8.394, "b": 7.443, "c": 10.994, "alpha": 90, "beta": 96.54, "gamma": 109.34}, "sites": [["C", "2i", -0.0142, 0.245, 0.4682], ["C", "2i", 0.0031, 0.2308, 0.2455], ["C", "2i", 0.0694, 0.8421, 0.8712], ["C", "2i", 0.0867, 0.8325, 0.6537], ["C", "2i", 0.0817, 0.7493, 0.4241], ["C", "2i", 0.0581, 0.3408, 0.6684], ["C", "2i", 0.0757, 0.3859, 0.7936], ["C", "2i", 0.2325, 0.9773, 0.8923], ["C", "2i", 0.248, 0.9718, 0.6743], ["C", "2i", 0.2031, 0.3881, 0.6072], ["C", "2i", 0.2395, 0.4768, 0.8498], ["C", "2i", 0.3101, 0.0487, 1.0197], ["C", "2i", 0.3203, 0.0416, 0.7919], ["C", "2i", 0.3195, 0.0395, 0.3364], ["C", "2i", 0.3662, 0.4789, 0.663], ["C", "2i", 0.3831, 0.5239, 0.7875], ["H", "2i", 0.0332, 0.644, 0.1562], ["H", "2i", -0.0005, 0.2113, 0.0514], ["H", "2i", 0.1266, 0.3418, 0.2593], ["H", "2i", 0.2388, 0.128, 0.0599], ["H", "2i", 0.2201, 1.0181, 0.2597], ["H", "2i", 0.3171, 0.0296, 0.5978], ["H", "2i", 0.3056, 0.1362, 0.4057], ["H", "2i", 0.4415, 0.1421, 1.0218], ["H", "2i", 0.3077, 0.9294, 0.0784], ["H", "2i", 0.4453, 0.1497, 0.8048], ["H", "2i", 0.4457, 0.0936, 0.3066], ["H", "2i", 0.4922, 0.4082, 0.1628], ["H", "2i", 0.5232, 0.4914, 0.3855], ["O", "2i", 0.1598, 0.3288, 0.4867], ["O", "2i", 0.3088, 0.6839, 0.301], ["S", "2i", 0.2987, 0.8122, 0.4026], ["Cl", "2i", 0.268, 0.5378, 1.006]], "relaxed_in": "r²SCAN+rVV10", "starting_structure": "a measured one from the Crystallography Open Database"}, "ground_state": {"method": "r²SCAN+rVV10", "program": "our DFT code", "energy_above_hull_meV_per_atom": 219, "magnetic_order": "none"}, "notes_on_the_results": {"notes": ["Aligned by the mean electrostatic potential, HSE06's valence-band top lies 0.32 eV below r²SCAN+rVV10's, and its conduction-band bottom 0.32 eV above r²SCAN+rVV10's, whose gap is 2.84 eV with the supercell's settings. Unless it is said below, a deep level stays put while those edges move, so its depth changes by that edge's shift.", "At a charge of +1, it has 1 S at 1.63 Å, where O had 1 S at 1.50 Å, and lies 0.3 Å off the site. At a charge of 0, with one unpaired electron and 80% of the atoms' spin on one S and one F, it has 1 S at 2.12 Å and 3 H at 2.27 to 2.37 Å, where O had 1 S at 1.50 Å and 2 H at 2.45 to 2.51 Å, and lies 0.5 Å off the site. At a charge of −1, it has 2 H at 1.74 to 2.09 Å, where O had 1 S at 1.50 Å (of which 1 S is now 3.25 Å away), and lies 1.7 Å off the site.", "By these energies the crystal can't form from Cl₂, H₂ and O₂ at 1000 K and 1 bar (−1.20 eV for Cl, −0.71 eV for H and −1.10 eV for O), so, of the growths that its competing phases allow, the one that needs the least of those gases is taken, whether or not it is the best. These energies put the crystal 219 meV per atom above its competing phases of other formulas, so it is taken as level with them, which narrows the chemical potentials' range or fixes them.", "At a charge of 0 the defect can capture an electron from the conduction-band bottom, which frees 1.80 eV. The atoms then move, by 7.9 amu^½ Å in mass-weighted distance, and give 1.35 eV to phonons, so the emission peaks at 0.45 eV. Of that relaxation, 0.03 eV is the correction for the cell's size, mostly for the ions' polarisation beyond it. The motion and its forces are only those within the cell. By the forces that set off that motion, the phonons' mean energy is 47 meV, and so the Huang–Rhys factor is 29. That makes the band 0.59 eV wide at half its height in the cold, and 0.70 eV at 300 K. The two states' parabolas cross 0.04 eV up, which is the classical barrier to capture without light. Any error in HSE06's gap passes into these energies. Stiff modes rule the phonons' mean energy, and far softer ones the atoms' motion, so that Huang–Rhys factor can't be trusted. By these energies so much of what the capture frees goes to phonons that it would hardly give light, so its peak and width are only for information. In our tests in GaN, this method's emission peaks were 0.15 to 0.9 eV too low.", "With the Fermi level less than 0.09 eV above the valence-band top, or less than 1.17 eV below the conduction-band bottom, its energy is below zero, so it would form until it had pushed the Fermi level back. No growth is in equilibrium with so unstable a crystal. Its own atoms' chemical potentials are on average 0.22 eV higher than those that are used, and one element's may be many times that, which would shift the formation energies, but not the levels.", "Only the nearest neighbours are listed, so longer bonds may be left out. HSE06 often makes so wide a gap too narrow, by a few tenths of an eV or, in the widest, by over 2 eV, so levels may lie further from one edge or both than is given, and one just inside the true gap may be missed. The edges' error also passes into the formation energies of charged states, and of those with a shallow or localised carrier.", "The remaining notes are on the crystal's structure and ground state.", "The crystal's relaxation moved far from the starting structure.", "Its volume ends 6% smaller and its cell's b ends 8% shorter than in the measured structure from which it began. The calculation leaves out thermal and zero-point expansion."], "on_the_method": {"known_error": "Twenty donors' levels were 0.15 eV from measured ones on average, but the seven deeper than 0.1 eV were 0.4 off and the worst 1.4; formation energies were 0.5 eV off for Schottky and Frenkel pairs, nearly all in halides, and a like calculation of neutral oxygen vacancies was 0.8 eV off."}}, "run_times": {"this_property": ["Our DFT code, r²SCAN single point, 2 runs (66 atoms): 13 s (18 k-points) and 26 s (60 k-points) on 16 vCPUs (Intel Xeon).", "Our DFT code, r²SCAN single point with band energies, 4 runs (66 atoms): from 11 s (40 k-points, bands at 4 k-points) to 43 s (18 k-points, bands at 96 k-points) on 16 vCPUs, summing to 91 s.", "Our DFT code, HSE06 single point with band energies (66 atoms, 18 k-points, bands at 2 k-points): 4.5 min on 32 vCPUs (Intel Xeon).", "Our DFT code, r²SCAN DFPT Γ-point phonons, permittivity and Born charges with their ground state (66 atoms, 24 k-points, further k-points of its own for the field's response): 3.0 min on 16 vCPUs (AMD EPYC).", "pydefect, finite-size charge corrections, 13 runs: 2 to 4 s each on 4 vCPUs, summing to 36 s.", "Its runs, timed or not, include those on the perfect crystal, and any on an element, but not those behind its hull of competing phases."]}}